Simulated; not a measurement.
{"fragment": "C", "formula": "C", "face": "Mo(111)", "about": "Part of a network of reactions for the thermal atomic layer deposition of Mo on itself. The slab was cut from the crystal at rev-vdW-DF2's lattice (a = 3.149 Å), and is 9.7 Å thick, with its lowest 50% of atoms held. In rev-vdW-DF2 its surface energy is 8% above that of the lowest face that was tried, (110). In rev-vdW-DF2's tests of this slab with Cl, CO and an adatom, a finer k-mesh than the energies' moved an energy of adsorption by up to 0.03 eV (1.5%), a wider cell (where the site was the same) by 0.010 eV (0.6%), and more held layers by 0.06 eV (3.7%), where the percentages are of those energies' mean size.", "method": "Plane-wave PAW DFT. rev-vdW-DF2 made the structures and vibrations, from starts that learned potentials proposed, and r²SCAN+rVV10, optB88-vdW and RPBE are single points on those structures. optB88-vdW is close kin to rev-vdW-DF2, so their agreement shows little, and RPBE has no dispersion, so it binds large fragments too weakly. A star marks what is adsorbed. Each fragment is alone in its cell on a clean face, where a film that grows is crowded and rough. Energies are electronic, with no zero-point energy unless they say so. The slab is Mo84, with its lowest 42 atoms held, in a cell of 1.20 nm² by 22.5 Å, with a dipole correction. Its k-mesh is 2×2 shifted for structures and 3×3 shifted for energies, which are extrapolated from a Gaussian smearing of 0.2 eV. Each energy had a search for lower electronic states. rev-vdW-DF2's also tested for a magnet, and the other methods have spin only where it found one. Free molecules and solids were relaxed in rev-vdW-DF2 too, in cells and meshes of their own, and each method has one cutoff for them and the slab. Atoms count as bonded within 1.22 times the sum of their covalent radii plus 0.1 Å, and hollows of different stacking aren't told apart. Wavenumbers are with the slab held still, so by the reduced mass the stretch of a bond to one of its atoms is too low, by up to about half where that atom is much the lighter.", "search": "The learned potential PET-MAD relaxed 32 starts, which were made by docking it at random sites. Another learned potential relaxed 48 more starts. DFT relaxed 1 of the proposed structures.", "known_errors": ["Against 9 binding energies of H, O and small molecules on Ru, Rh and Ir, derived from measurements, the mean absolute error was 0.33 eV (29% of the mean size) in rev-vdW-DF2, 0.49 (43%) in r²SCAN+rVV10, 0.33 (29%) in optB88-vdW and 0.29 (25%) in RPBE. In rev-vdW-DF2, all of them were too strong. RPBE's error is mostly that of NH₃ and two alkanes, which it binds too weakly or not at all. In rev-vdW-DF2, 7 differences between them of over 0.2 eV (0.61 on average) were 25% off, and 100% had the right sign. So rev-vdW-DF2 missed our pass mark (0.2 eV and 25%, with differences under 50% off and 85% right in sign). Trends between faces are barely tested. No measured case had a halogen, a precursor or a large ligand, or was on Mo or a compound.", "A random 75 early fragments were searched again, about three times as hard and from another seed. In rev-vdW-DF2 that found a state over 0.1 eV lower (3% of a mean formation energy) in 6 of them, by at most 0.8 eV. The larger ones among them had had about 50 to 65 starts on PET-MAD, where later ones have 112."], "formation_energy_eV": {"reaction": "CH4(g) → C* + 2 H2(g)", "rev-vdW-DF2": 1.15, "r²SCAN+rVV10": 1.28, "optB88-vdW": 1.2, "RPBE": 1.49, "range": "0.34 eV, 27% of their mean size (0.13 eV without RPBE)", "signs": "agree"}, "in_rev-vdW-DF2": {"bonded": "C to 4 Mo", "bonds_to_the_slab_Å": {"C1–Mo(s)": [2.08, 2.08, 2.1, 2.12]}, "bader_charge_e": -1.2, "work_function_eV": {"clean": 4.27, "with_it": 4.3}, "d_band_centre_of_the_bonded_atoms_when_clean_eV": -0.18, "largest_move_of_a_slab_atom_Å": 0.24, "wavenumbers_cm-1": "384 474 489", "structure_Å": "C1 0.00 0.00 0.37; Mo(s) -0.71 -0.82 -1.45; Mo(s) 1.17 1.34 -0.76; Mo(s) 1.68 -1.21 0.09; Mo(s) -1.43 1.47 0.10"}, "run_times": ["a search for a fragment's poses with the learned potential PET-MAD (85 atoms): 61 s on 16 vCPUs (AMD EPYC).", "relaxations with a learned potential, and not DFT (85 atoms): 6 s on one shared H100.", "rev-vdW-DF2 relaxation of a slab, 2 runs (84 to 85 atoms): 71 to 387 s each on 16 vCPUs (Intel Xeon).", "rev-vdW-DF2 single point on a slab, with a search for lower electronic states, 3 runs (84 to 85 atoms): 91 to 1,588 s each on 16 vCPUs (AMD EPYC, Intel Xeon).", "r²SCAN+rVV10 single point on a slab, with a search for lower electronic states, 2 runs (84 to 85 atoms): 209 to 350 s each on 16 vCPUs (AMD EPYC, Intel Xeon).", "optB88-vdW single point on a slab, with a search for lower electronic states, 2 runs (84 to 85 atoms): 125 to 148 s each on 16 vCPUs (Intel Xeon).", "RPBE single point on a slab, with a search for lower electronic states, 2 runs (84 to 85 atoms): 43 to 65 s each on 16 vCPUs (AMD EPYC).", "rev-vdW-DF2 force constants of an adsorbate by finite differences in the DFT code (85 atoms): 260 s on 16 vCPUs (Intel Xeon)."]}